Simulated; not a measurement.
{"formula": "CsReCl6", "space_group": "R-3", "property": "band gap", "method": {"name": "HSE06, without phonons or spin–orbit coupling", "program": "dft", "known_error": "In our one test on a magnet of a 4d or 5d metal HSE06's gap was about 2 eV wider than the measured one, and in 44 magnetic insulators of 3d metals it missed by 0.7 eV on average."}, "notes": ["The least direct gap is taken within one spin.", "HSE06's band edges were sought on its k-mesh, at points where the ground state's bands lie at or near their edges, and where its own levels pointed to a narrower gap. So a place that symmetry doesn't fix is usually taken from those bands, and is only rough.", "HSE06 with spin–orbit coupling isn't set up here for magnets.", "Spin–orbit coupling, which is left out, may change this gap.", "Coordinates of k are in the reciprocal axes of the conventional cell.", "The remaining notes are on the crystal's structure and ground state.", "Without a U, r²SCAN+rVV10 can turn an insulating oxide or halide with moments into a metal.", "The magnetic orders were compared without spin–orbit coupling, which is strong on Re, and can change which is lowest.", "r²SCAN+rVV10 can give a metal moments that are too large, or that the real one lacks, and can choose the wrong order."], "caution": "Some of these results are doubtful; see the notes after them.", "structure": {"cell": {"a": 9.246, "c": 8.751}, "sites": [["Cs", "3a", 0, 0, 0], ["Re", "3b", 0, 0, 0.5], ["Cl", "18f", 0.046, 0.2235, 0.6531]], "relaxed_in": "r²SCAN+rVV10", "starting_structure": "a calculated one, made by putting other elements into a structure from the Materials Project or the Crystallography Open Database and relaxing it with the learned potential PET-OMat"}, "values": {"band_gap_eV": 0.77, "gap_type": "indirect, but nearly direct", "valence_top_at": "near k = (0.22, 0.56, 0.33)", "conduction_bottom_at": "near k = (0.48, 0.01, 0.47)", "least_direct_gap_eV": 0.79, "least_direct_gap_at": "near k = (0.48, 0.01, 0.47)", "band_gap_with_spin_orbit_eV": null}, "ground_state": {"method": "r²SCAN+rVV10", "program": "dft", "energy_above_hull_meV_per_atom": 6, "band_gap_eV": 0.0, "band_gap_with_spin_orbit_eV": 0.0, "magnetic_order": "ferromagnetic"}, "notes_on_the_results": {"notes": ["Both edges belong to the majority spin.", "HSE06's state is the lower of two that were found with the d or f orbitals filled differently, by 18 meV per atom.", "The structure was relaxed as a metal's, since r²SCAN+rVV10 leaves it no gap.", "The remaining notes are on the crystal's structure and ground state.", "The Re ions lie on a symmetry axis and, by a rough count from the net moment, may have their d level partly filled. Uniform strains that split it led to no clearly lower state, but no run started from a Jahn–Teller distortion that alternates from ion to ion. So r²SCAN+rVV10 could have missed a gap that needs such a distortion, or an order of the orbitals or charges.", "Spin–orbit coupling takes the ground state's density of states at the Fermi level from 0.48 to 0.35 per eV per atom."]}, "run_times": {"this_property": ["HSE06 single point with band energies (8 atoms, 81 k-points, bands at 9 k-points, spin-polarised): 14 min on 16 vCPUs (AMD EPYC).", "PBEsol+U single point (8 atoms, 3×3×3 k-mesh, spin-polarised): 8 s on 4 vCPUs (Intel Xeon).", "PBEsol+U search for the lowest filling of the orbitals (8 atoms, 3×3×3 k-mesh, spin-polarised, light settings): 1.7 min on 4 vCPUs (Intel Xeon).", "PBEsol+U single point, 5 runs (8 atoms, 3×3×3 k-mesh, spin-polarised): 8 to 9 s each on 4 vCPUs (Intel Xeon), summing to 43 s.", "HSE06 single point with band energies, 3 runs (8 atoms, 81 k-points, spin-polarised): from 58 s (bands at 18 k-points) to 66 s (bands at 19 k-points) on 16 vCPUs (AMD EPYC), summing to 3.1 min.", "Together these used 4.8 vCPU-hours."]}}